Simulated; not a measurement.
{"formula": "WO(PO4)", "space_group": "Pna2_1", "property": "vacancy", "of": {"defect": "P vacancy", "charge": 0}, "method": {"name": "r²SCAN+U (U = 3 eV on W) supercell, relaxed in a fixed cell", "program": "dft", "known_error": ""}, "notes": ["Only the neutral defect was calculated, though in a crystal with a gap a charged one may cost less.", "The values leave out spin–orbit coupling.", "The remaining notes are on the crystal's structure and ground state.", "A real form can lie above another if it is made at high pressure or temperature. DFT can also misrank two forms, as r²SCAN puts rutile above anatase, and hcp Co above bcc.", "The gap in r²SCAN+U may be too narrow, but a U on Mo or W can also open a gap in a crystal that is really a metal.", "The magnetic orders were compared without spin–orbit coupling, which is strong on W, and can change which is lowest.", "r²SCAN+U can choose the wrong magnetic order, or give one to a crystal that really has none.", "A U can give moments to a compound with one d electron that really has none, as it does the metal SrVO₃, and VO₂, whose ions really pair."], "caution": "Some of these results are doubtful; see the notes after them.", "values": {"formation_energy_with_its_atom_put_in_its_element_eV": null, "element_as": null, "change_of_net_moment_muB": null}, "structure": {"cell": {"a": 11.301, "b": 6.602, "c": 5.256}, "sites": [["W", "4a", 0.0614, 0.1677, 0], ["P", "4a", 0.1558, 0.47, 0.4925], ["O", "4a", 0.0073, 0.0212, 0.3052], ["O", "4a", 0.0868, 0.667, 0.5157], ["O", "4a", 0.119, 0.3219, 0.7007], ["O", "4a", 0.1328, 0.3709, 0.2321], ["O", "4a", 0.213, 0.0133, 1.0199]], "relaxed_in": "r²SCAN+U (U = 3 eV on W)", "starting_structure": "a measured one from the Crystallography Open Database"}, "ground_state": {"method": "r²SCAN+U", "program": "dft", "energy_above_hull_meV_per_atom": 6, "magnetic_order": "ferromagnetic"}, "notes_on_the_results": {"notes": ["Those differ slightly, which adds to the error of any difference between the runs, and can by itself fail a check.", "Another defect let the crystal relax to a form that is 2 meV per atom lower, so the crystal is unstable at 0 K, and these numbers are for the undistorted form.", "Its energy isn't settled. Of the 75 atoms over 5.0 Å away, it moves 11 by more than the 0.5 Å that is allowed. The largest such move is O's 0.62 Å, so the supercell may be too small for it, or the crystal unstable. It changes the moments of atoms over 5.0 Å away by up to 0.3 μB, so the supercell has left the crystal's magnetic state. In a supercell of 112 atoms that repeats every 12.4 Å, the calculation gave 4.23 eV for the vacancy, against black P (space group Cmce; measured enthalpies usually start from red P or else from white P, which lies higher). The vacancy is set against the supercell relaxed without it, which lies 0.05 eV above the undistorted crystal. The cell's net moment changed by −5.00 μB. A lone vacancy's energy in this crystal may be very different, so nothing here counts as a value. A learned potential (PET-OMat) gave DFT its first guess. Ten further starting structures for DFT had a new bond or two between the vacancy's anions, or one anion moved into the empty site. Those gave no clearly lower form.", "The remaining notes are on the crystal's structure and ground state.", "The crystal lies 6 meV per atom above another structure of this formula, one from the Materials Project in space group P2_12_12_1."]}, "run_times": {"this_property": ["The learned potential PET-OMat, relaxations of a supercell with a vacancy (111 atoms, 1 defect position): 7.7 min on 16 vCPUs (AMD EPYC).", "r²SCAN+U relaxation in a fixed cell, 13 runs (9 k-points, spin-polarised): from 6.2 min (112 atoms, 9 steps) to 27 min (111 atoms, 22 steps) on 16 vCPUs (AMD EPYC), summing to 3.0 h.", "r²SCAN+U single point, 4 runs (spin-polarised): from 27 s (28 atoms, 108 k-points) to 4.7 min (111 atoms, 3×3×3 k-mesh) on 16 vCPUs (AMD EPYC), summing to 12 min.", "r²SCAN+U single point (28 atoms, 36 k-points, spin-polarised): 39 s on 4 vCPUs (AMD EPYC).", "r²SCAN+U single point (112 atoms, 3×3×3 k-mesh, spin-polarised): 21 min on 32 vCPUs (AMD EPYC).", "Together these used 65 vCPU-hours.", "Its runs, timed or not, include those on the perfect crystal, but not any shared ones behind its element's energy."]}}